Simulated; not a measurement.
{"formula": "NiSi3P4", "space_group": "I-42m", "property": "electronic permittivity and Born charges", "method": {"name": "HSE06 perturbation theory, with the ions held, on the structure from r²SCAN", "program": "dft", "known_error": "In our tests of HSE06 on 19 crystals without moments, the electronic permittivity was typically 2% from the measured one, and at worst 35% too low."}, "notes": ["Those differ slightly, which adds to the error of any difference between the runs, and can by itself fail a check.", "The indices and the reflectance, at normal incidence, hold well below the gap and above the vibrations, and the polarisability is by Clausius and Mossotti's relation. A single permittivity is a mean over directions, and the single index and the reflectance follow from the mean electronic permittivity. The principal indices are listed lowest first, and the birefringence is their spread.", "Tensors have x along a and y in the plane of a and b, and a Born tensor is that of the atom at its site's listed position, with a row for each direction of the field. An element's sites are numbered in the structure's order.", "The structure's stability wasn't tested in HSE06."], "caution": "Some of these results are doubtful; see the notes after them.", "structure": {"cell": {"a": 5.17, "c": 10.368}, "sites": [["Ni", "2a", 0, 0, 0], ["Si", "2b", 0, 0, 0.5], ["Si", "4d", 0, 0.5, 0.25], ["P", "8i", 0.2412, 0.2412, 0.1186]], "relaxed_in": "r²SCAN", "starting_structure": "a measured one from the Crystallography Open Database"}, "values": {"electronic_permittivity": 13.8, "refractive_index": 3.71, "principal_refractive_indices": [3.675, 3.675, 3.782], "birefringence": 0.106, "reflectance_below_the_gap": 0.331, "electronic_polarisability_Å3_per_formula_unit": 26.8, "electronic_permittivity_tensor": [[13.5, 0, 0], [0, 13.5, 0], [0, 0, 14.3]], "born_charges_e": [{"site": "Ni", "mean": -2.85, "tensor": [[-2.8, 0, 0], [0, -2.8, 0], [0, 0, -2.96]]}, {"site": "Si1", "mean": 2.08, "tensor": [[2.17, 0, 0], [0, 2.17, 0], [0, 0, 1.92]]}, {"site": "Si2", "mean": 2.12, "tensor": [[2.07, 0.21, 0], [-0.21, 2.07, 0], [0, 0, 2.21]]}, {"site": "P", "mean": -0.87, "tensor": [[-0.88, 0.38, 0.76], [0.38, -0.88, 0.76], [0.81, 0.81, -0.84]]}]}, "ground_state": {"method": "r²SCAN", "program": "dft", "energy_above_hull_meV_per_atom": 0, "magnetic_order": "none"}, "notes_on_the_results": {"notes": ["The field's k-mesh was a little too coarse. So HSE06's response is corrected by two thirds of the change that r²SCAN shows from that mesh to a converged one, since HSE06's electronic permittivity changed by about that share in our tests. Uncorrected, the mean electronic permittivity is 13.37.", "Where the gap without exact exchange is narrow or closed, as it is here, HSE06's electronic permittivity can be far off.", "The remaining notes are on the crystal's structure and ground state.", "In r²SCAN, a gap as narrow as this crystal's is often half the real one, or less."]}, "run_times": {"this_property": ["HSE06 single point (8 atoms, 75 k-points): 14 s on 16 vCPUs (AMD EPYC).", "HSE06 DFPT permittivity and Born charges with their ground state (8 atoms, 75 k-points): 7.8 min on 16 vCPUs (AMD EPYC).", "HSE06 DFPT permittivity and Born charges with their ground state (8 atoms, 245 k-points): 26 min on 32 vCPUs (Intel Xeon).", "r²SCAN DFPT permittivity and Born charges with their ground state (8 atoms, 75 k-points): 43 s on 4 vCPUs (AMD EPYC).", "r²SCAN DFPT permittivity and Born charges with their ground state (8 atoms, 245 k-points): 57 s on 16 vCPUs (AMD EPYC).", "r²SCAN DFPT permittivity and Born charges with their ground state (8 atoms, 245 k-points, 1,176-point k-mesh for the density and further k-points of its own for the field's response): 40 s on 16 vCPUs (AMD EPYC).", "Together these used 17 vCPU-hours."]}}